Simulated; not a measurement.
{"material": "amorphous SiO₂/largely crystalline HfO₂ with an oxide layer of 50% Mg and 50% U", "family": "dipole layers between amorphous silica and largely crystalline hafnia", "design": {"dopant": "U", "codopant": "Mg", "share": 50}, "added_cations_1e14_per_cm2": {"Mg": 3.63, "U": 3.63}, "method": "Learned potentials made this structure. NEP89 quenched the two films, and PET-MAD relaxed them, and then, with every mass set to 25 u, melted the middle of the stack at 5000 K, held it at 3200 K for 4.5 ps, cooled it to 1400 K in 9 ps and then to 100 K, and relaxed it. r²SCAN at 500 eV (PAW, Γ point, dipole correction) then relaxed it for up to 12 steps, towards 0.12 eV/Å. Atoms tagged 0 stayed where the potentials put them, and those tagged 2 moved as one body. The undoped stacks' and crystalline oxides' values were calculated beforehand in the DFT code, with the same PAW files. A threshold shift is the vacuum step of a blank, which is the same stack with a layer of HfO₂, less this stack's.", "check_against_measurements": "This method missed its check: for six elements, differences between mean shifts were 0.32 V off, where 0.25 was allowed and predicting no change gives 0.44. That supports a large change's direction, and not its size. The other quantities are unchecked. No measured shift was compared for U.", "limits": "There is no silicon channel, gate metal or fixed charge, and the layer was put at the interface by hand. The potentials have no explicit long-range electrostatics. PET-MAD's energies favour large dipoles more than r²SCAN's do, so it probably exaggerates differences between layers. The slab's free faces can set its gap. The melt's height is fixed by an assumed volume for each oxide, which the added thickness mostly repeats.", "note": "This is one small glass. Its step scatters from glass to glass by 0.6 to 1.2 V, depending on the layer, so only the mean of many is a prediction. A state's shares are as the DFT code divides it among the atoms, and another division would give other shares.", "zero_of_the_shifts": "The blank only adds HfO₂ to HfO₂, which should shift nothing, yet its vacuum step lies 0.26 ± 0.05 V from that of the stack with no layer, for an unknown cause. So the zero of these shifts is unsure by about that much, and those from the blank were mostly more negative than the measured ones.", "threshold_shift_of_all_cells_V": {"mean": -0.366, "standard_error": 0.068, "cells": 126, "mean_from_the_stack_with_no_layer": -0.092}, "r2SCAN": {"vacuum_step_hafnia_less_silica_eV": -0.328, "slab_gap_eV": 0.874, "highest_filled_state_shares": {"Si": 0.0, "O": 0.94, "Hf": 0.06, "U": 0.0, "Mg": 0.0}, "lowest_empty_state_shares": {"Si": 0.01, "O": 0.12, "Hf": 0.0, "U": 0.88, "Mg": 0.0}, "threshold_shift_V": -0.832, "largest_force_left_eV_per_angstrom": 0.037, "dopants": {"Mg": {"effective_coordination_number": 4.64, "oxygen_bond_angstrom": 2.051, "share_of_its_oxygens_on_Si": 0.44, "share_of_its_oxygens_on_Hf": 0.5}, "U": {"effective_coordination_number": 4.78, "oxygen_bond_angstrom": 2.041, "share_of_its_oxygens_on_Si": 0.48, "share_of_its_oxygens_on_Hf": 0.38}}, "Si_O_Si_bridges": 36, "oxygens_on_one_Si": 24, "O_O_bonds": 0}, "structure_from_the_learned_potentials": {"cell_angstrom": [10.5, 10.5, 29.0], "elements": "Si Si O O Si O Si O Si Si O O O O O O Si O O Si O O Si O O O O O Si O O O O Si O O Si Si O O Si O Si Si O O Si Si O O O O O O Si O O O O O O O Si O O Si O Si Si O O Si O O O O O O Hf O Hf O O O Hf O O O O O O O Hf O O Hf O O O Hf O Hf Hf Hf Hf O Hf O Hf Hf O Hf O O O O O Hf O O Hf Hf O O Hf Hf O O O O O O O O O Hf Hf O O O Hf O Hf Hf O O U O O O O O U O Mg O Mg O Mg U O O O Mg O O U O", "tags": "010100001110000111011110010011111110011000011100010101100011100111101110222111122111211111221222111121221221211221212112212121111211122211211112111111111111111111111111", "positions_angstrom": [[4.026, 0.804, 5.989], [4.954, 6.648, 16.183], [7.85, 9.579, 5.143], [8.187, 5.86, 9.703], [6.425, 9.243, 5.901], [7.815, 1.216, 8.357], [9.622, 6.257, 5.818], [5.628, 2.714, 8.636], [4.83, 7.896, 10.41], [3.589, 5.204, 11.468], [8.28, 9.294, 9.636], [0.784, 2.546, 5.298], [5.471, 4.987, 5.349], [0.204, 5.222, 5.118], [9.85, 6.064, 7.437], [6.19, 7.567, 9.582], [6.915, 2.055, 9.419], [2.007, 5.356, 11.905], [6.724, 6.075, 7.41], [6.75, 6.196, 9.011], [10.358, 4.45, 9.602], [3.533, 4.252, 10.079], [8.692, 8.832, 11.137], [9.876, 7.841, 5.471], [8.093, 5.905, 5.309], [5.13, 9.197, 11.322], [2.8, 4.302, 5.237], [1.184, 4.244, 7.311], [0.337, 3.796, 16.199], [4.437, 4.439, 12.609], [1.41, 6.595, 8.811], [2.398, 1.63, 9.513], [7.202, 9.562, 14.041], [4.705, 4.049, 8.943], [5.793, 5.036, 9.56], [3.598, 0.368, 7.522], [8.024, 10.09, 8.266], [2.099, 8.031, 9.392], [9.915, 4.502, 15.011], [4.524, 2.376, 5.833], [1.084, 0.961, 5.601], [5.212, 10.276, 5.517], [9.383, 9.387, 5.713], [8.814, 4.507, 10.295], [7.201, 5.333, 13.496], [7.47, 8.147, 11.983], [1.238, 4.073, 5.699], [2.177, 0.593, 8.311], [4.113, 4.438, 7.49], [4.371, 2.616, 14.555], [6.049, 7.687, 5.502], [1.73, 9.544, 8.894], [2.629, 0.649, 5.121], [8.835, 10.299, 11.881], [7.666, 10.16, 18.294], [6.734, 9.429, 7.503], [9.28, 9.691, 7.318], [1.032, 0.646, 7.189], [7.915, 3.223, 9.955], [1.456, 0.988, 17.522], [2.398, 10.461, 11.615], [10.432, 10.447, 5.02], [4.257, 4.004, 5.933], [6.29, 2.508, 12.834], [7.367, 3.197, 15.605], [2.39, 1.49, 11.169], [9.282, 4.425, 11.839], [0.467, 5.274, 8.331], [4.695, 2.885, 12.988], [0.974, 2.143, 11.626], [3.714, 7.974, 9.214], [6.55, 6.152, 5.816], [5.47, 9.883, 23.168], [7.936, 8.464, 21.826], [2.92, 10.006, 23.281], [9.665, 7.64, 17.269], [9.995, 2.703, 17.013], [0.185, 1.257, 21.255], [7.949, 2.818, 17.608], [10.443, 10.034, 23.324], [9.772, 1.46, 22.972], [1.238, 6.49, 19.47], [0.17, 8.31, 21.245], [0.184, 4.922, 21.232], [9.538, 4.797, 22.839], [0.63, 9.335, 13.322], [3.367, 4.684, 17.915], [4.264, 10.076, 18.807], [0.96, 3.189, 19.572], [8.585, 4.761, 18.098], [3.031, 6.664, 23.209], [7.96, 4.612, 21.655], [5.072, 1.618, 19.138], [0.535, 3.123, 23.118], [8.404, 6.49, 23.299], [6.691, 10.068, 21.598], [3.714, 2.132, 11.894], [9.463, 7.19, 13.795], [5.413, 4.976, 21.239], [7.376, 7.399, 13.999], [5.499, 1.408, 21.363], [5.179, 8.103, 18.994], [4.175, 8.346, 22.72], [1.864, 3.119, 21.592], [0.09, 8.308, 19.004], [2.687, 8.373, 21.306], [1.576, 10.07, 21.675], [8.048, 6.574, 15.794], [4.226, 1.16, 22.972], [0.182, 1.377, 19.015], [5.686, 7.441, 14.992], [9.597, 8.139, 22.876], [0.344, 6.549, 23.18], [3.971, 3.022, 19.849], [2.765, 4.911, 21.365], [6.771, 0.071, 19.614], [5.752, 1.85, 23.98], [10.362, 4.977, 19.185], [1.248, 10.042, 19.612], [8.622, 3.069, 23.68], [6.901, 6.438, 21.782], [7.866, 6.682, 17.957], [8.01, 0.98, 22.251], [6.271, 3.265, 18.718], [4.294, 5.047, 22.874], [4.872, 4.794, 19.26], [3.111, 8.329, 13.392], [3.98, 6.653, 19.503], [3.493, 10.202, 15.772], [3.451, 3.124, 23.043], [0.589, 5.183, 17.133], [5.326, 8.57, 21.007], [4.14, 5.415, 15.542], [5.523, 6.876, 23.156], [2.705, 1.255, 21.451], [1.658, 6.574, 21.611], [3.58, 3.623, 16.228], [9.242, 6.752, 19.541], [5.983, 4.402, 23.66], [8.829, 2.075, 19.193], [2.659, 9.988, 17.57], [6.47, 1.038, 10.609], [10.079, 6.53, 15.65], [6.812, 2.917, 22.741], [6.642, 6.697, 19.717], [4.987, 0.25, 13.61], [8.063, 3.648, 13.771], [4.349, 6.617, 11.312], [1.752, 3.356, 15.639], [4.103, 7.723, 17.113], [7.021, 8.673, 17.923], [1.605, 8.308, 17.635], [0.884, 7.41, 12.692], [7.243, 0.813, 17.221], [5.067, 0.954, 15.592], [9.94, 7.832, 11.186], [10.417, 0.75, 12.774], [1.895, 7.923, 11.011], [0.701, 4.003, 11.508], [2.73, 10.1, 13.738], [1.313, 6.806, 14.538], [4.436, 1.97, 17.191], [9.053, 2.048, 13.589], [2.601, 6.551, 17.999], [9.255, 9.974, 18.669], [5.904, 6.028, 17.422], [6.568, 10.433, 12.412], [1.72, 1.095, 14.02]]}, "structure_after_r2SCAN": {"cell_angstrom": [10.5, 10.5, 29.0], "elements": "Si Si O O Si O Si O Si Si O O O O O O Si O O Si O O Si O O O O O Si O O O O Si O O Si Si O O Si O Si Si O O Si Si O O O O O O Si O O O O O O O Si O O Si O Si Si O O Si O O O O O O Hf O Hf O O O Hf O O O O O O O Hf O O Hf O O O Hf O Hf Hf Hf Hf O Hf O Hf Hf O Hf O O O O O Hf O O Hf Hf O O Hf Hf O O O O O O O O O Hf Hf O O O Hf O Hf Hf O O U O O O O O U O Mg O Mg O Mg U O O O Mg O O U O", "tags": "010100001110000111011110010011111110011000011100010101100011100111101110222111122111211111221222111121221221211221212112212121111211122211211112111111111111111111111111", "positions_angstrom": [[4.026, 0.804, 5.989], [4.552, 6.71, 15.974], [7.85, 9.579, 5.143], [8.152, 5.887, 9.693], [6.425, 9.243, 5.901], [7.815, 1.216, 8.357], [9.622, 6.257, 5.818], [5.628, 2.714, 8.636], [4.768, 7.914, 10.397], [3.526, 5.23, 11.436], [8.269, 9.324, 9.642], [0.784, 2.546, 5.298], [5.471, 4.987, 5.349], [0.204, 5.222, 5.118], [9.85, 6.064, 7.437], [6.133, 7.587, 9.571], [6.91, 2.057, 9.407], [1.95, 5.377, 11.877], [6.724, 6.075, 7.41], [6.711, 6.216, 9.008], [10.327, 4.459, 9.591], [3.501, 4.276, 10.051], [8.606, 8.875, 11.158], [9.876, 7.841, 5.471], [8.093, 5.905, 5.309], [5.004, 9.241, 11.309], [2.8, 4.302, 5.237], [1.184, 4.244, 7.311], [-0.086, 3.925, 16.074], [4.363, 4.441, 12.563], [1.401, 6.589, 8.799], [2.347, 1.655, 9.489], [7.011, 9.593, 14.006], [4.694, 4.048, 8.942], [5.777, 5.046, 9.563], [3.598, 0.368, 7.522], [8.024, 10.09, 8.266], [2.05, 8.037, 9.37], [9.536, 4.634, 14.86], [4.524, 2.376, 5.833], [1.084, 0.961, 5.601], [5.212, 10.276, 5.517], [9.383, 9.387, 5.713], [8.785, 4.533, 10.269], [6.994, 5.387, 13.238], [7.303, 8.24, 11.917], [1.238, 4.073, 5.699], [2.177, 0.593, 8.311], [4.113, 4.438, 7.49], [4.132, 2.644, 14.508], [6.049, 7.687, 5.502], [1.708, 9.554, 8.882], [2.629, 0.649, 5.121], [8.72, 10.328, 11.925], [7.128, 10.33, 18.054], [6.734, 9.429, 7.503], [9.28, 9.691, 7.318], [1.032, 0.646, 7.189], [7.9, 3.228, 9.962], [0.934, 1.194, 17.298], [2.275, 10.463, 11.563], [10.432, 10.447, 5.02], [4.257, 4.004, 5.933], [6.11, 2.459, 12.783], [7.015, 3.33, 15.409], [2.248, 1.499, 11.129], [9.231, 4.481, 11.823], [0.467, 5.274, 8.331], [4.525, 2.888, 12.962], [0.824, 2.147, 11.547], [3.662, 7.975, 9.203], [6.55, 6.152, 5.816], [4.965, 10.104, 22.972], [7.43, 8.685, 21.629], [2.415, 10.227, 23.085], [9.159, 7.827, 17.104], [9.512, 2.876, 16.886], [-0.331, 1.461, 21.046], [7.441, 3.043, 17.469], [9.938, 10.255, 23.128], [9.266, 1.681, 22.775], [0.748, 6.713, 19.261], [-0.336, 8.533, 21.041], [-0.299, 5.138, 21.05], [9.034, 5.018, 22.642], [0.53, 9.378, 13.335], [2.899, 4.857, 17.677], [3.717, 10.259, 18.68], [0.425, 3.382, 19.38], [8.1, 4.917, 18.007], [2.526, 6.885, 23.013], [7.455, 4.833, 21.458], [4.527, 1.811, 19.024], [0.03, 3.344, 22.922], [7.899, 6.71, 23.103], [6.186, 10.289, 21.402], [3.553, 2.137, 11.876], [9.21, 7.439, 13.783], [4.918, 5.193, 21.04], [7.108, 7.396, 13.894], [4.994, 1.628, 21.166], [4.674, 8.324, 18.818], [3.67, 8.567, 22.524], [1.36, 3.34, 21.396], [-0.41, 8.514, 18.81], [2.182, 8.594, 21.109], [1.071, 10.29, 21.479], [7.69, 6.538, 15.651], [3.722, 1.381, 22.776], [-0.35, 1.575, 18.804], [5.375, 7.478, 14.808], [9.092, 8.36, 22.68], [-0.161, 6.77, 22.984], [3.442, 3.252, 19.688], [2.26, 5.132, 21.168], [6.247, 0.227, 19.387], [5.247, 2.071, 23.784], [9.888, 5.188, 19.034], [0.746, 10.25, 19.383], [8.117, 3.29, 23.484], [6.396, 6.659, 21.586], [7.375, 6.844, 17.8], [7.505, 1.2, 22.054], [5.745, 3.428, 18.541], [3.789, 5.268, 22.678], [4.368, 4.988, 19.068], [2.822, 8.282, 13.396], [3.485, 6.86, 19.286], [3.169, 10.316, 15.698], [2.946, 3.345, 22.847], [0.138, 5.313, 17.0], [4.829, 8.775, 20.821], [3.776, 5.47, 15.29], [5.018, 7.097, 22.96], [2.2, 1.476, 21.255], [1.153, 6.794, 21.415], [3.15, 3.729, 16.049], [8.74, 6.967, 19.376], [5.478, 4.623, 23.464], [8.261, 2.18, 18.991], [2.127, 10.215, 17.439], [6.44, 1.039, 10.582], [9.707, 6.698, 15.569], [6.307, 3.138, 22.544], [6.133, 6.919, 19.509], [4.844, 0.287, 13.616], [7.852, 3.715, 13.632], [4.299, 6.642, 11.306], [1.311, 3.472, 15.478], [3.688, 7.788, 16.873], [6.497, 8.836, 17.685], [1.116, 8.504, 17.401], [0.828, 7.438, 12.696], [6.643, 0.968, 16.962], [4.874, 1.061, 15.678], [9.827, 7.846, 11.219], [10.272, 0.814, 12.791], [1.781, 7.926, 10.979], [0.64, 4.019, 11.526], [2.607, 10.162, 13.676], [1.025, 6.696, 14.484], [3.894, 2.098, 17.096], [8.854, 2.114, 13.542], [2.137, 6.739, 17.783], [8.726, 10.158, 18.398], [5.484, 6.066, 17.217], [6.42, 10.483, 12.404], [1.549, 1.174, 13.918]]}, "run_times": ["melt and quench of 2 cells with the learned potential PET-MAD, 64 runs (168 atoms): 2,465 to 4,937 s each on 4 vCPUs (AMD EPYC, Intel Xeon).", "r²SCAN relaxation, 128 runs (168 atoms): 427 to 2,432 s each on 16 vCPUs (AMD EPYC, Intel Xeon).", "HSE06 single point, 4 runs (168 atoms): 837 to 1,033 s each on 16 vCPUs (AMD EPYC)."]}